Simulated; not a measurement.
{"formula": "LaAu2GaAl4", "space_group": "P4/nmm", "property": "Mössbauer parameters", "of": {"nucleus": "197Au"}, "method": {"name": "r²SCAN", "program": "dft", "known_error": "Those of linear gold(I) were 11 to 38% too small, and those of square-planar gold(III) up to 1.9 mm/s off, most of all where the measured one is near zero."}, "notes": ["Spin–orbit coupling is left out, which can move the gradients at and beside Au. In our tests it moved some heavy elements' by next to nothing, and Bi's in Bi₂Se₃ by over half.", "The line was fitted to shifts from −1.47 to +2.45 mm/s, so one outside that range may be further off."], "caution": "Some of these results are doubtful; see the notes after them.", "values": {"sites": {"Au1": {"isomer_shift_mm_per_s": null, "quadrupole_splitting_mm_per_s": 1.41, "Vzz_1e21_V_per_m2": 13.3, "asymmetry": 0, "Vzz_axis": "along c"}, "Au2": {"isomer_shift_mm_per_s": null, "quadrupole_splitting_mm_per_s": -0.79, "Vzz_1e21_V_per_m2": -7.48, "asymmetry": 0, "Vzz_axis": "along c (towards a neighbouring Ga)"}}}, "structure": {"origin_choice": 2, "cell": {"a": 6.125, "c": 8.363}, "sites": [["La", "2a", 0.75, 0.25, 0], ["Au", "2b", 0.75, 0.25, 0.5], ["Au", "2c", 0.25, 0.25, 0.1557], ["Ga", "2c", 0.25, 0.25, 0.8515], ["Al", "8j", 0.0028, 0.0028, 0.3262]], "relaxed_in": "r²SCAN", "starting_structure": "a guess, made by putting other elements into another crystal's structure, and relaxing or resizing it with learned potentials"}, "ground_state": {"method": "r²SCAN", "program": "dft", "energy_above_hull_meV_per_atom": 0, "magnetic_order": "none"}, "notes_on_the_results": {"notes": ["The parameters are for atoms at rest. Velocities are for the γ ray of 77.3 keV. The splitting has the sign of eQVzz, for the ground level's tabulated quadrupole moment Q of +547 mb (Stone, IAEA, INDC(NDS)-0833, 2021). A site's number counts its element's sites in the structure's order.", "At Au1 the isomer shift comes out as +5.32 mm/s.", "At Au2 the isomer shift comes out as +4.92 mm/s.", "At Au2, a coarser mesh of k-points changes the quadrupole splitting by 0.05 mm/s.", "By Löwdin's projections in the DFT code, Au1's d orbitals hold 9.50 electrons, and dxy + dx²−y² − (dxz + dyz)/2 − dz² is −0.03, with z along the axis of Vzz; Au2's d orbitals hold 9.51 electrons, and dxy + dx²−y² − (dxz + dyz)/2 − dz² is 0.00, with z along the axis of Vzz. These counts move charge from anions to cations, so they compare only between sites with like neighbours, and to about 0.03 electron. A positive imbalance makes Vzz more positive, but uneven p orbitals, which aren't counted, often outweigh it.", "The isomer shift is against a source in Pt, from the density at the nucleus by a straight line that is fitted to the measured shifts of 12 sites. It misses those by nearly a fifth of their range, so the shift isn't given as a value."]}, "run_times": {"this_property": ["r²SCAN single point with electric field gradients (16 atoms, 640 k-points): 1.7 min on 4 vCPUs (Intel Xeon).", "r²SCAN single point with electric field gradients on a coarser k-mesh as a check (16 atoms, 256 k-points): 20 s on 4 vCPUs (Intel Xeon).", "r²SCAN single point (16 atoms, 256 k-points): 35 s on 4 vCPUs (AMD EPYC).", "Together these used 10 vCPU-minutes."]}}